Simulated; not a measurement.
{"formula": "C32H32N2O4Zn", "space_group": "C2", "property": "orbital make-up of the electronic states", "method": {"name": "r²SCAN+rVV10, with Löwdin's projections of the states", "program": "our DFT code", "known_error": "In our tests on 61 crystals, our DFT code and VASP agreed within 0.05 eV on a centre and 1 point on a share nine times in ten, but another choice of orbitals often changes a share by 10 to 60% of itself, and typically moves a centre by 0.1 eV, or by 0.3 for an early metal's d and 0.7 for a metal's p."}, "notes": ["Our DFT code projects the states on free atoms' orbitals, made orthogonal by Löwdin's method, and our own script averages over energy, so counts and shares are approximate.", "A shell's centre is the mean energy of the middle 80% of its filled states, over all its element's atoms, and its marks are the means around their 10% and 90% points. Its count includes its share of the bonds, so a formally empty shell has one too.", "In our tests against measurement (in arXiv:1505.05245 and arXiv:2007.11150), r²SCAN put the d states of Zn and Cd 1.6 to 3.2 eV too high.", "Energies are from the valence-band top, and states are counted down to −12 eV, or −17 for Zn 3d. A shell may have gaps between its marks, so its centre is a mean and needn't be a level. Weight in a distant band can pull a mark far out, and the centre too.", "The shares of the highest filled and the lowest empty state are means over any states that are degenerate with them. Those within 0.3 eV can differ, since a flatter band nearby can outweigh that state.", "The rest of the states lies in shells that aren't named, such as most elements' outer s, or in no orbital, as between the atoms. Most metals' empty p shells aren't projected on, so their neighbours' counts and shares take in part of that weight.", "The remaining notes are on the crystal's structure and ground state.", "In a crystal of molecules, the gap in r²SCAN+rVV10 was typically 35 to 45% narrower than by G₀W₀ in our tests."], "caution": "Some of these results are doubtful; see the notes after them.", "values": {"filled_shells": {"N 2p": {"electrons_per_atom": 3.6, "centre_eV": -5.02, "lower_mark_eV": -9.4, "upper_mark_eV": -1.4}, "H 1s": {"electrons_per_atom": 0.7, "centre_eV": -6.06, "lower_mark_eV": -10.0, "upper_mark_eV": -3.4}, "Zn 3d": {"electrons_per_atom": 9.9, "centre_eV": -5.37, "lower_mark_eV": -6.8, "upper_mark_eV": -3.5}, "C 2p": {"electrons_per_atom": 2.8, "centre_eV": -5.43, "lower_mark_eV": -9.6, "upper_mark_eV": -1.7}, "O 2p": {"electrons_per_atom": 4.5, "centre_eV": -4.49, "lower_mark_eV": -8.3, "upper_mark_eV": -0.9}}, "shares_within_0.3_eV_of_the_valence_band_top_percent": {"C 2p": 54, "O 2p": 34, "N 2p": 7, "H 1s": 2, "Zn 3d": 1, "the rest": 2}, "shares_within_0.3_eV_of_the_conduction_band_bottom_percent": {"C 2p": 70, "N 2p": 20, "O 2p": 5, "H 1s": 1, "the rest": 4}, "shares_of_the_highest_filled_state_percent": {"C 2p": 53, "O 2p": 35, "N 2p": 7, "H 1s": 2, "Zn 3d": 1, "the rest": 2}, "shares_of_the_lowest_empty_state_percent": {"C 2p": 69, "N 2p": 20, "O 2p": 5, "H 1s": 1, "the rest": 5}}, "structure": {"cell": {"a": 17.445, "b": 8.312, "c": 12.057, "beta": 132.54}, "sites": [["N", "4c", 0.1338, -0.0091, 0.1448], ["H", "4c", 0.0538, 0.9111, 0.6151], ["H", "4c", -0.0074, 0.3435, 0.3238], ["H", "4c", 0.0616, 0.5577, 0.2692], ["H", "4c", 0.0635, 0.6796, 0.4591], ["H", "4c", 0.0556, 0.6663, -0.0103], ["H", "4c", 0.0936, 0.2573, 0.5882], ["H", "4c", 0.1657, 1.0212, 0.8679], ["H", "4c", 0.129, 0.4402, 0.1886], ["H", "4c", 0.1678, 0.3977, 0.0881], ["H", "4c", 0.1705, 0.551, 0.7296], ["H", "4c", 0.2439, 0.1369, 0.0891], ["H", "4c", 0.1802, 0.4675, 0.8736], ["H", "4c", 0.2273, 0.8032, 0.1792], ["H", "4c", 0.2445, 0.9018, 0.3585], ["H", "4c", 0.2662, 0.8049, 0.7337], ["H", "4c", 0.2391, 0.4191, 0.4471], ["Zn", "2a", 0, 0.107, 0], ["C", "4c", -0.0126, 0.6604, 0.7605], ["C", "4c", 0.013, 0.728, 0.3456], ["C", "4c", 0.052, 0.8572, 0.6951], ["C", "4c", 0.0519, 0.2512, 0.3753], ["C", "4c", 0.0529, 0.7219, 0.9057], ["C", "4c", 0.0665, 0.1794, 0.284], ["C", "4c", 0.1162, 0.9201, 0.84], ["C", "4c", 0.1176, 0.8532, 0.9472], ["C", "4c", 0.1078, 0.2037, 0.5216], ["C", "4c", 0.1459, 0.0589, 0.3541], ["C", "4c", 0.176, 0.9792, 0.2833], ["C", "4c", 0.1838, 0.0828, 0.5883], ["C", "4c", 0.1906, 0.911, 0.1086], ["C", "4c", 0.2029, 0.013, 0.5054], ["C", "4c", 0.1954, 0.4147, 0.1997], ["C", "4c", 0.2243, 0.5233, 0.8496], ["O", "4c", 0.0083, 0.2266, 0.1449], ["O", "4c", 0.2334, 0.0454, 0.7337]], "relaxed_in": "r²SCAN+rVV10", "starting_structure": "a measured one from the Crystallography Open Database"}, "ground_state": {"method": "r²SCAN+rVV10", "program": "our DFT code", "energy_above_hull_meV_per_atom": 184, "magnetic_order": "none"}, "notes_on_the_results": {"notes": ["What a shell has below the lowest energy that is counted, as in the 2s bands of N, O and F, is left out, so its count can be short. That limit may run through a band here, so the marks and centres of H 1s may depend on it.", "The remaining notes are on the crystal's structure and ground state.", "The crystal's relaxation moved far from the starting structure.", "Its volume ends 8% smaller than in the measured structure from which it began. The calculation leaves out thermal and zero-point expansion."]}, "run_times": {"this_property": ["Our DFT code, r²SCAN+rVV10 single point with density of states (71 atoms, 4×4×4 k-mesh, 8×8×8 k-mesh for the density of states): 4.7 min on 16 vCPUs (AMD EPYC)."]}}